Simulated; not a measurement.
{"formula": "MnTeF2", "space_group": "R-3m", "property": "electric field gradients and quadrupole couplings", "method": {"name": "r²SCAN+U+rVV10 (U = 1.7 eV on Mn)", "program": "dft", "known_error": "In our tests on 74 crystals, none a known magnet or with a U, 83 quadrupole couplings lay typically 10% from the measured ones, but small ones can be far off, and in four salts with nearly degenerate d orbitals Fe's Mössbauer splittings were mostly 1.6 to 3 times too large."}, "notes": ["The gradients are for atoms at rest. Vzz is the tensor's principal value of largest size. A coupling is the size of eQVzz/h, for the isotope's tabulated quadrupole moment Q (Stone, IAEA, INDC(NDS)-0833, 2021).", "Spin–orbit coupling is left out, which can move the gradients at and beside Te. In our tests it moved some heavy elements' by next to nothing, and Bi's in Bi₂Se₃ by over half.", "The gradients are those of the magnetic state, whose order, uneven filling of the orbitals or slight distortion can give a site a gradient or an asymmetry that the structure's symmetry forbids. Where it makes a site's atoms differ, the largest is given. An NQR line leaves out the hyperfine field of that order, which would split it.", "The remaining notes are on the crystal's structure and ground state.", "r²SCAN+U+rVV10 can choose the wrong magnetic order, or give one to a crystal that really has none."], "caution": "Some of these results are doubtful; see the notes after them.", "values": {"sites": {"Mn": {"Vzz_1e21_V_per_m2": 3.97, "asymmetry": 0.0, "Vzz_axis": "along c", "isotope": "55Mn", "quadrupole_coupling_size_MHz": 31.7, "highest_NQR_line_MHz": 9.5}, "Te": {"Vzz_1e21_V_per_m2": -77.3, "asymmetry": 0.0}, "F": {"Vzz_1e21_V_per_m2": -3.05, "asymmetry": 0.0}}}, "structure": {"cell": {"a": 3.231, "c": 27.246}, "sites": [["Mn", "3a", 0, 0, 0], ["Te", "3b", 0, 0, 0.5], ["F", "6c", 0, 0, 0.3698]], "relaxed_in": "r²SCAN+U+rVV10 (U = 1.7 eV on Mn)", "starting_structure": "a calculated one from the Alexandria database"}, "ground_state": {"method": "r²SCAN+U+rVV10", "program": "dft", "energy_above_hull_meV_per_atom": 252, "magnetic_order": "ferromagnetic", "kind_of_order_is_decided_in_this_method": false}, "notes_on_the_results": {"notes": ["By Löwdin's projections, Mn's d orbitals hold 5.20 electrons, and dxy + dx²−y² − (dxz + dyz)/2 − dz² is +0.03, with z along the axis of Vzz. These counts move charge from anions to cations, so they compare only between sites with like neighbours, and to about 0.03 electron. A positive imbalance makes Vzz more positive, but uneven p orbitals, which aren't counted, often outweigh it.", "At Te and F, a coarser mesh of k-points may change the gradient by up to a quarter, or by 0.04 × 10²¹ V/m² where it is small.", "The remaining notes are on the crystal's structure and ground state.", "The magnetic order is undecided, since the lowest states are too close to rank with confidence.", "The electrons with a U may settle in several states, and this is the lowest that a search found in this cell.", "The crystal comes out as a metal with its U, which suits insulators: a U favours moments, and an order of charges or orbitals that would open a gap can be missed."]}, "run_times": {"this_property": ["r²SCAN+U+rVV10 single point with electric field gradients, 2 runs (4 atoms, spin-polarised): 36 s (5,292 k-points) and 87 s (12,250 k-points) on 16 vCPUs.", "r²SCAN+U+rVV10 single point (4 atoms, 2,646 k-points, spin-polarised): 31 s on 16 vCPUs (AMD EPYC).", "Together these used 41 vCPU-minutes."]}}